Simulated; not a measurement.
{"material": "amorphous Si₅₆Mg₄₄ oxynitride with 48% N", "nominal_atomic_percent": {"Mg": 19.49, "N": 26.74, "O": 28.97, "Si": 24.8}, "how_its_cells_were_made": "The learned potential PET-MAD-S 1.6 cooled 6 melts of about 98 atoms (starting temperature 3700 to 4000 K) at 82 to 88 K/ps, with its pressure corrected to DFT's, to 45% of their starting temperature, and then to 300 K in a few ps. VASP, in r²SCAN+rVV10 without spin, then relaxed each glass's atoms and volume at 0 K. Springs kept the hot anions from pairing. So fast a quench leaves more disorder than a real glass has, and the composition may really crystallise or unmix.", "cell": "Number 5 of 6. One cell's values scatter about the glass's.", "atoms_in_the_cell": {"Mg": 19, "N": 26, "O": 28, "Si": 24}, "structure": {"method": "A learned potential's quench, last relaxed in r²SCAN+rVV10 by our DFT code.", "cubic_cell_side_angstrom": 10.409, "positions_angstrom": {"Mg": [[8.95, 4.66, 9.62], [6.9, 6.57, 10.32], [2.51, 3.04, 8.52], [4.99, 6.21, 7.35], [1.06, 6.92, 4.57], [5.43, 2.23, 4.58], [3.54, 9.96, 8.44], [4.0, 9.88, 2.13], [3.13, 7.07, 1.75], [3.67, 2.0, 0.58], [3.34, 4.46, 2.82], [9.34, 2.74, 7.27], [1.51, 9.53, 0.34], [9.21, 8.82, 6.58], [2.5, 9.83, 5.05], [9.04, 2.92, 1.7], [6.22, 9.25, 6.07], [9.94, 5.7, 6.67], [5.71, 5.28, 4.59]], "N": [[0.73, 7.17, 7.88], [2.49, 7.84, 5.68], [2.45, 0.48, 6.91], [9.27, 2.61, 9.81], [7.38, 0.24, 9.95], [4.71, 6.51, 0.46], [7.76, 8.8, 4.68], [6.81, 2.51, 8.38], [7.18, 2.23, 1.08], [3.36, 8.86, 0.48], [4.77, 3.79, 1.03], [5.97, 5.15, 8.98], [0.99, 0.5, 3.94], [3.51, 1.38, 4.47], [9.12, 7.08, 2.57], [8.96, 0.73, 3.71], [0.84, 0.35, 9.34], [10.01, 0.33, 6.55], [3.67, 7.79, 8.32], [5.52, 10.31, 7.86], [8.55, 4.55, 7.59], [1.72, 3.17, 3.3], [1.05, 5.0, 5.24], [1.69, 2.88, 0.03], [9.56, 4.28, 3.1], [7.55, 4.9, 1.3]], "O": [[4.07, 1.83, 8.99], [6.44, 0.58, 4.78], [2.18, 5.34, 1.47], [7.64, 8.84, 7.66], [7.51, 6.02, 3.98], [1.41, 7.6, 2.8], [3.16, 4.73, 9.49], [6.0, 8.35, 9.71], [8.87, 6.68, 9.61], [3.03, 5.65, 6.96], [7.07, 9.99, 2.28], [6.13, 3.59, 3.34], [10.31, 9.41, 1.81], [0.71, 2.4, 7.89], [0.58, 7.65, 0.33], [5.24, 7.36, 5.66], [0.52, 5.23, 9.81], [3.98, 6.5, 3.49], [2.61, 0.88, 1.94], [10.31, 1.42, 1.41], [9.61, 7.18, 5.33], [3.88, 4.38, 4.75], [10.13, 2.67, 5.23], [2.62, 3.16, 6.55], [5.05, 0.68, 1.11], [4.86, 2.06, 6.54], [4.0, 9.07, 3.91], [6.04, 4.65, 6.43]], "Si": [[7.72, 1.94, 9.77], [5.39, 1.58, 8.02], [8.44, 7.4, 4.17], [2.26, 1.61, 3.36], [6.63, 0.58, 1.08], [6.88, 4.28, 7.77], [10.25, 0.37, 2.64], [1.84, 4.54, 0.14], [0.06, 6.81, 9.4], [3.29, 1.73, 6.09], [4.32, 7.86, 9.93], [7.5, 10.24, 3.85], [0.38, 1.83, 10.14], [6.33, 3.66, 1.7], [10.1, 1.04, 5.02], [2.4, 7.22, 7.32], [0.09, 7.77, 1.91], [6.72, 9.54, 8.79], [8.45, 5.43, 2.65], [2.64, 4.58, 5.75], [4.7, 4.98, 10.17], [0.89, 0.78, 7.67], [0.42, 3.83, 4.12], [3.94, 7.63, 4.67]]}}, "density": {"method": "The volume that VASP's r²SCAN+rVV10 gave after the learned potential's quench.", "known_error": "It was 4% from the measured density (root mean square) in 45 oxide glasses and dense films.", "g_per_cm3": 2.87}, "thermal_conductivity": {"method": "Calculated by the harmonic theory of Allen and Feldman, in r²SCAN+rVV10 without spin, by our plane-wave PAW DFT code. That relaxed the cell's atoms again at its volume, to 0.003 eV/Å, and found its force constants by perturbation theory, at 500 eV and Γ. They were interpolated to 4×4×4 wavevectors, with the long-ranged forces of the Born charges. A mode's diffusivity sums its couplings to the others by the heat flux, and we gave that sum's delta function a Gaussian's standard deviation of 1.6 meV, which is four spacings of the lower half of the modes. The modes have Bose–Einstein statistics, and the structure is frozen at every temperature. Anharmonicity, the long free paths of sound waves, any electrons' heat and a film's interfaces are left out.", "known_error": "It usually reads low, and it failed its check on films. For about 55 bulk oxide glasses at room temperature, it gave a median 0.8 of the measured value, and 0.65 to 1.1 for eight in ten. About a quarter of those were measured as diffusivities, which we multiplied by our own heat capacities. For 19 oxide and nitride films the median was 0.8 too, but that range was 0.5 to 1.6, and it predicted the changes between one laboratory's films no better than assuming none. In–Zn and In–Ga–Zn oxides read 0.45 to 0.75, and no oxide of Hf or Zr could be checked. Other temperatures are nearly unchecked, and the cold values can be much lower still, as Si₃N₄'s was at 100 K.", "at_300_k_w_per_m_k": 1.23, "along_x_y_and_z_at_300_k_w_per_m_k": [1.12, 1.3, 1.28], "by_temperature_w_per_m_k": {"100 K": 0.517, "150 K": 0.796, "200 K": 0.994, "250 K": 1.13, "300 K": 1.23, "400 K": 1.36, "500 K": 1.44, "600 K": 1.49}}, "dielectric_response": {"method": "Perturbation theory in r²SCAN+rVV10 by our DFT code, on a shifted 2×2×2 mesh, with the ions' part from the harmonic modes at Γ. One soft mode can dominate that part in a cell.", "known_error": "These weren't themselves checked against measurements. In 356 oxide cells both constants were a median 2% above those of a method in VASP, whose static constant erred by about 25% against measured oxides. That one was 1.6 to 1.8 times too high for five of nine films with much La or Zr, and only 0.4 to 0.6 of the four highest measured constants, those of Nb₂O₅, SrTa₂O₆, LaLuO₃ and a bismuth borate.", "electronic_dielectric_constant": 3.23, "static_dielectric_constant": 9.16, "mean_born_charges_e": {"Mg": 2.04, "N": -2.23, "O": -1.91, "Si": 3.03}}, "run_times": ["r²SCAN+rVV10 relaxation, perturbation theory with a field and Allen–Feldman sums in our DFT code (97 atoms): 442 s on 16 vCPUs (AMD EPYC)."]}